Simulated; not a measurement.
{"formula": "Hf3N2", "space_group": "R3m", "property": "electric field gradients and quadrupole couplings", "method": {"name": "r²SCAN", "program": "dft", "known_error": "In our tests on 74 crystals, 83 quadrupole couplings of various elements lay typically 10% from the measured ones, and within 25% four times in five, though small ones can be far off."}, "notes": ["The gradients are for atoms at rest. Vzz is the tensor's principal value of largest size. A coupling is the size of eQVzz/h, for the isotope's tabulated quadrupole moment Q (Stone, IAEA, INDC(NDS)-0833, 2021). A site's number counts its element's sites in the structure's order.", "Spin–orbit coupling is left out, which can move the gradients at and beside Hf. In our tests it moved some heavy elements' by next to nothing, and Bi's in Bi₂Se₃ by over half."], "caution": "Some of these results are doubtful; see the notes after them.", "values": {"sites": {"Hf1": {"Vzz_1e21_V_per_m2": null}, "Hf2": {"Vzz_1e21_V_per_m2": -8.49, "asymmetry": 0.0, "isotope": "177Hf", "quadrupole_coupling_size_MHz": 692, "highest_NQR_line_MHz": 148}, "Hf3": {"Vzz_1e21_V_per_m2": -1.32, "asymmetry": 0.0, "isotope": "177Hf", "quadrupole_coupling_size_MHz": 107, "highest_NQR_line_MHz": 23.0}, "N1": {"Vzz_1e21_V_per_m2": -0.65, "asymmetry": 0.0, "Vzz_axis": "along c", "isotope": "14N", "quadrupole_coupling_size_MHz": 0.321, "highest_NQR_line_MHz": 0.241}, "N2": {"Vzz_1e21_V_per_m2": -0.95, "asymmetry": 0.0, "Vzz_axis": "along c", "isotope": "14N", "quadrupole_coupling_size_MHz": 0.469, "highest_NQR_line_MHz": 0.352}}}, "structure": {"cell": {"a": 3.184, "c": 23.752}, "sites": [["Hf", "3a", 0, 0, 0], ["Hf", "3a", 0, 0, 0.2222], ["Hf", "3a", 0, 0, 0.4459], ["N", "3a", 0, 0, 0.6105], ["N", "3a", 0, 0, 0.7258]], "relaxed_in": "r²SCAN", "starting_structure": "a calculated one from the Alexandria database"}, "ground_state": {"method": "r²SCAN", "program": "dft", "energy_above_hull_meV_per_atom": 107, "magnetic_order": "none"}, "notes_on_the_results": {"notes": ["In 10²¹ V/m², Vzz comes out as −0.14 (asymmetry 0.00) at Hf1. That isn't given as a value, since it changes much with the k-points.", "By Löwdin's projections, N1's p orbital along the axis of Vzz holds 1.40 electrons, and the two across it 1.41 each on average; N2's p orbital along the axis of Vzz holds 1.42 electrons, and the two across it 1.41 each on average. These counts move charge from anions to cations, so they compare only between sites with like neighbours, and to about 0.03 electron. In our tests an imbalance of under 0.2 electron followed the gradient poorly.", "At Hf2 and Hf3, a coarser mesh of k-points may change the gradient by up to a quarter, or by 0.04 × 10²¹ V/m² where it is small.", "The remaining notes are on the crystal's structure and ground state.", "The crystal lies 107 meV per atom above another structure of this formula, one from the Materials Project in space group R-3m."]}, "run_times": {"this_property": ["r²SCAN single point with electric field gradients (5 atoms, 6,272 k-points): 15 s on 16 vCPUs (AMD EPYC).", "r²SCAN single point with electric field gradients (5 atoms, 3,200 k-points): 57 s on 4 vCPUs (Intel Xeon).", "r²SCAN single point (5 atoms, 1,600 k-points): 45 s on 4 vCPUs (Intel Xeon).", "Together these used 11 vCPU-minutes."]}}